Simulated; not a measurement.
{"title": "HCl turning OH into H₂O, on bare MgO(100) (after 1 HCl)", "sort": "an anion's removal by an acid", "process": "chemical etching, by neutral molecules or atoms in a vacuum, with no ions, light or solvent", "equation": "*Mg + *OH + HCl(g) → *Mg–Cl + H₂O(g)", "notation": "A star marks an atom that is bound to the rest of the solid, a dot a dangling bond, and (g) one molecule or atom in the gas. A cation is written with every halogen that touches it, shared ones included, and without its other anions, so that isn't its valence.", "surface": "bare MgO(100). The surface had already been through *Mg + *O + HCl(g) → *Mg–Cl + *O–H. Each earlier step gave the lowest such product that a search found, whatever its barrier.", "molecules": ["HCl, hydrogen chloride"], "series": [{"series": "A molecule parts over two of the surface's atoms (the etchant: HCl; the proton's relay: none; the earlier steps: 1 × HCl on one anion; the atoms to which its halves are drawn: a cation and OH)", "what_changes": "the surface and its site", "here": "bare MgO(100); Mg and OH"}, {"series": "A molecule parts over two of the surface's atoms (the etchant: HX; the proton's relay: none; the surface: bare MgO(100); the earlier steps: 1 × HX on one O; the atoms to which its halves are drawn: Mg and OH)", "what_changes": "the halogen X", "here": "Cl"}], "method": {"slab": "The slab was cut from the bulk crystal, with 3 planes, of which the lowest is held. Its back is bare and relaxed. For this record DFT relaxed all but the 32 held atoms of the slab's 98 (Mg₄₈HO₄₈Cl), in a periodic cell of 11.87 by 11.87 Å at 90° (1.41 nm²) that is 22.5 Å high. The cell's sides and the held atoms' places were set beforehand, with our DFT code, another plane-wave PAW code.", "dft": "Plane-wave PAW DFT in VASP 6.6.1, with a cutoff of 500 eV, the Γ point alone, Gaussian smearing of 0.01 eV and a dipole correction. Each gas is one molecule in a box, at the same cutoff. The PAW datasets are VASP's Cl_h, H_GW, Mg and O_GW_new, whose projectors are applied in real space on slabs. Structures were converged on r²SCAN+rVV10's own forces, to 0.03 eV/Å unless a doubt says otherwise, by our optimiser, in which a learned potential only chooses the next point. Each energy is then a single point from a fresh start, with its total moment held at a whole number. Where a closed shell on a slab had orbitals that polarise easily, or a narrow gap, a start with opposed moments was tried too, and a triplet if that won, if the gap was narrow or, in r²SCAN+rVV10, if one atom had filled and empty levels close together. A molecule with a small gap was tried at other total moments. Other methods began from r²SCAN+rVV10's moments, and on a slab kept an open shell's total. The lowest state is given, and that search can miss a lower one. The values in HSE06-D3(BJ), rev-vdW-DF2 and RPBE are such single points on r²SCAN+rVV10's structures, and not those methods' own minima or saddles. RPBE has no dispersion term, so can put a state that dispersion binds, as it does a large adsorbed molecule, far too high. Short launches in RPBE start each run, seed its spins, and print the charges of r²SCAN+rVV10's orbitals, which they then hold still. Their energies and forces, of which VASP can warn, aren't used. HSE06's exact exchange is on VASP's coarser grid (PRECFOCK = Fast), which by an estimate puts about 1% of such cases off by 0.02 to 0.05 eV, or over 10% of a small value.", "search": "Paths were searched with the potential PET-MAD (PET-MAD-S 1.6, learned from r²SCAN without spin), with D3(BJ) added. From 5 choices of reacting atoms it relaxed 97 poses with the bonds half made, tried to climb from 3 of them to saddles, and drove the bonds from 10 other starts, and found 5 paths, repeats included. 3 of the lowest paths were then tried in DFT. The record gives one that runs downhill from the gas if there is one, and otherwise the lowest, preferring those without side reactions. Each saddle has a negative curvature in DFT, and was followed down on both sides. A lower path, or another reaction altogether, may exist. Any barrier between the gas and the path's start wasn't searched for in DFT. Beside those counts, a second search from 23 new starts, with another learned potential, offered DFT one further path. The lowest product was also sought by a second search, from new starts.", "zero_point_terms": "They are harmonic, from the vibrations of 9 atoms at and around the reacting bonds, with all the others held. DFT's are from central differences of 0.03 Å, which soften the turning of an X–H, so that a free H₂'s or HF's reads up to about 200i cm⁻¹. "}, "known_errors": ["This sort of step hasn't been checked against measurements. Where 17 saddles from the same search were set against experiments, mostly for small molecules on silicon and metals, r²SCAN+rVV10's energy from the gas was off by 0.38 eV on average (70% of their mean size), and too low in 16. These checks, and any counts of repeated searches, are from calculations in our DFT code, another code. The quickest 26 of 28 steps that were searched afresh in both codes had the same sort of outcome, though in one a search found only a part of the path. Their r²SCAN+rVV10 barriers and other energies differed by a mean 0.018 eV (under 2%), and by at most 0.05 eV but for two reaction energies (0.13 and 0.28 eV), whose searches probably found different products. The other 2 weren't compared.", "In a random 44 steps with a whole barrier, a harder search from another seed moved that by a mean 0.04 eV (3%), and lowered no highest saddle by over 0.05 eV, but in two it found only a barrier 0.3 or 0.5 eV (5 or 48%) higher. Of eight with a partial or stray path, it lowered one by 1.05 eV (75% of those barriers' mean). Of 11 with no barrier, it gave a saddle in one. ", "Energies are electronic ones, extrapolated to no smearing, with no zero-point, thermal or entropy terms and no spin–orbit coupling. They hold for this slab and coverage, and the slab's size wasn't varied for this case.", "A surface that earlier steps prepared may not be in its lowest form. "], "reacting_bonds": {"mechanism_searched": "The molecule's Cl goes to Mg. Its H goes to OH, which leaves as H₂O.", "site_and_mechanism": "over two bonded atoms", "bonds_to_form": ["Mg65–Cl99", "O81–H100"], "bonds_to_break": ["Cl99–H100"], "bonds_free_to_break_or_stay": ["O81–Mg33", "O81–Mg65", "O81–Mg66", "O81–Mg69", "O81–Mg70"]}, "outcome": "One saddle was found on the path. The step's largest rise is from the adsorbed complex to the products apart. The path's end is barely a minimum, and would hardly last. Once what leaves is taken away, Cl97 moves by 2.5 Å and bonds to Mg69, Mg66 and Mg65. No path with both motions was calculated, and one may rise higher.", "values": [{"quantity": "barrier", "definition": "The energy of the saddle less that of the adsorbed complex. The path itself starts 0.10 eV above the latter, and no barrier between those two was calculated.", "eV": {"r²SCAN+rVV10": 1.05, "HSE06-D3(BJ)": 1.04, "rev-vdW-DF2": 1.02, "RPBE": 0.96}, "agreement": "The slab's 3 methods with dispersion span 0.03 eV, or 3% of r²SCAN+rVV10's value.", "zero_point_term_to_add_eV": {"r²SCAN+rVV10": -0.05}}, {"quantity": "saddle's energy from the gas", "definition": "The energy of the saddle less that of the reactants apart. It's negative where the saddle lies below the gas's level.", "eV": {"r²SCAN+rVV10": 0.28, "HSE06-D3(BJ)": 0.27, "rev-vdW-DF2": 0.33, "RPBE": 0.65}, "agreement": "The slab's 3 methods with dispersion agree on the sign, and span 0.06 eV, or 21% of r²SCAN+rVV10's value. RPBE, without dispersion, has the same sign as r²SCAN+rVV10.", "zero_point_term_to_add_eV": {"r²SCAN+rVV10": -0.03}}, {"quantity": "reverse barrier", "definition": "The energy of the saddle less that of the path's end.", "eV": {"r²SCAN+rVV10": 0.0, "HSE06-D3(BJ)": 0.02, "rev-vdW-DF2": 0.0, "RPBE": 0.02}, "agreement": "The slab's 3 methods with dispersion span 0.02 eV.", "zero_point_term_to_add_eV": {"r²SCAN+rVV10": -0.04}}, {"quantity": "largest rise", "definition": "Each method's own largest rise from one state to a later one, between the reactants and the products, among the states that it calculated. In r²SCAN+rVV10 it's from the adsorbed complex to the products apart.", "eV": {"r²SCAN+rVV10": 1.35, "HSE06-D3(BJ)": 1.19, "rev-vdW-DF2": 1.26, "RPBE": 0.96}, "agreement": "The slab's 3 methods with dispersion span 0.16 eV, or 12% of r²SCAN+rVV10's value.", "zero_point_term_to_add_eV": {"r²SCAN+rVV10": 0.02}}, {"quantity": "adsorption energy", "definition": "The energy of the adsorbed complex less that of the reactants apart. It's negative where the gas binds, before it reacts. Only places near the reacting sites were searched.", "eV": {"r²SCAN+rVV10": -0.77, "HSE06-D3(BJ)": -0.78, "rev-vdW-DF2": -0.68, "RPBE": -0.31}, "agreement": "The slab's 3 methods with dispersion agree on the sign, and span 0.10 eV, or 13% of r²SCAN+rVV10's value. RPBE, without dispersion, has the same sign as r²SCAN+rVV10.", "zero_point_term_to_add_eV": {"r²SCAN+rVV10": 0.02}}, {"quantity": "reaction energy", "definition": "The energy of the products apart less that of the reactants apart. It's negative where the step releases energy. The surface after was relaxed from this path's end, and may not be in its lowest form.", "eV": {"r²SCAN+rVV10": 0.58, "HSE06-D3(BJ)": 0.42, "rev-vdW-DF2": 0.58, "RPBE": 0.46}, "agreement": "The slab's 3 methods with dispersion agree on the sign, and span 0.16 eV, or 28% of r²SCAN+rVV10's value. RPBE, without dispersion, has the same sign as r²SCAN+rVV10.", "zero_point_term_to_add_eV": {"r²SCAN+rVV10": 0.04}}, {"quantity": "reaction energy to the lowest product found", "definition": "The same equation's energy, to the lowest product of a separate search over sites and conformers, which a learned potential proposed and DFT relaxed. No path to that product was calculated. This case's series take this value. Its route or site: over two bonded atoms. In it Mg33 is bonded to O17, O50, O49, O54 and O53; Mg65 is bonded to O96, O93, O49, O84 and Cl97; Mg66 is bonded to O94, O93, O82, O50, Cl97 and Cl99; Mg69 is bonded to O88, O53, O85, O84 and Cl97; Mg70 is bonded to O86, O54, O82, O85 and Cl97; Cl99 is bonded to Mg78 and Mg66. The lowest product also has Mg65–Cl97, Mg66–Cl97 and Mg69–Cl97 formed, which its energy includes.", "eV": {"r²SCAN+rVV10": 0.51, "HSE06-D3(BJ)": 0.36, "rev-vdW-DF2": 0.5, "RPBE": 0.41}, "agreement": "The slab's 3 methods with dispersion agree on the sign, and span 0.15 eV, or 29% of r²SCAN+rVV10's value. RPBE, without dispersion, has the same sign as r²SCAN+rVV10."}, {"quantity": "reaction energy before anything leaves", "definition": "The energy of the path's end less that of the reactants apart.", "eV": {"r²SCAN+rVV10": 0.28, "HSE06-D3(BJ)": 0.25, "rev-vdW-DF2": 0.33, "RPBE": 0.63}, "agreement": "The slab's 3 methods with dispersion agree on the sign, and span 0.08 eV, or 29% of r²SCAN+rVV10's value. RPBE, without dispersion, has the same sign as r²SCAN+rVV10.", "zero_point_term_to_add_eV": {"r²SCAN+rVV10": 0.0}}, {"quantity": "desorption energy of what leaves", "definition": "The energy of the products apart less that of the path's end. It includes the surface's relaxation afterwards, and no barrier to it was searched for.", "eV": {"r²SCAN+rVV10": 0.3, "HSE06-D3(BJ)": 0.17, "rev-vdW-DF2": 0.25, "RPBE": -0.17}, "agreement": "The slab's 3 methods with dispersion agree on the sign, and span 0.13 eV, or 43% of r²SCAN+rVV10's value. RPBE, without dispersion, has the opposite sign to r²SCAN+rVV10.", "zero_point_term_to_add_eV": {"r²SCAN+rVV10": 0.04}}], "rate_constants": {"about": "log₁₀ of rates in s⁻¹ over one saddle at one site, by harmonic transition-state theory. Each takes its method's energies, and r²SCAN+rVV10's quantum vibrations of the atoms that the zero-point terms cover, with those under 50 cm⁻¹ raised to that. The spread is that of the methods with dispersion. It isn't the whole error, since tunnelling, other paths, anharmonic motion and the other atoms' entropy are left out. None is given where a barrier is too low for the theory, or from a molecule that the method binds by under 3kT. They haven't been checked against measurements, and aren't rates of growth or etching.", "tables": [{"of": "From the gas over the saddle. It's for a free site and an ideal gas at 1 Torr, and holds while adsorbed molecules mostly desorb again. None is given where they would mostly fill the site. The products lie above this saddle, so the whole step can be far slower.", "rates": [{"celsius": 250, "log10_per_second": {"r²SCAN+rVV10": 0.5, "HSE06-D3(BJ)": 0.7, "rev-vdW-DF2": 0.1, "RPBE": -3.0}, "spread_in_decades": 0.6}, {"celsius": 600, "log10_per_second": {"r²SCAN+rVV10": 1.6, "HSE06-D3(BJ)": 1.7, "rev-vdW-DF2": 1.3, "RPBE": -0.5}, "spread_in_decades": 0.4}]}, {"of": "From the adsorbed complex over the saddle. The molecule can desorb instead, so this doesn't rank gases by how readily they react. The products lie above this saddle, so the whole step can be far slower.", "rates": [{"celsius": 25, "log10_per_second": {"r²SCAN+rVV10": -4.2, "HSE06-D3(BJ)": -4.0, "rev-vdW-DF2": -3.5, "RPBE": -2.6}, "spread_in_decades": 0.7}, {"celsius": 250, "log10_per_second": {"r²SCAN+rVV10": 3.2, "HSE06-D3(BJ)": 3.3, "rev-vdW-DF2": 3.6, "RPBE": 4.1}, "spread_in_decades": 0.4}, {"celsius": 600, "log10_per_second": {"r²SCAN+rVV10": 7.1, "HSE06-D3(BJ)": 7.2, "rev-vdW-DF2": 7.3, "RPBE": 7.6}, "spread_in_decades": 0.2}]}]}, "states": {"about": "All of these are r²SCAN+rVV10's, unless a key names another method. An atom's number is its place in the cell, and a bonded neighbour is any atom within about 1.3 times the sum of the covalent radii, which at a saddle can be a mere contact. Energies count from the surface before the step, with any arriving gas far away. An imaginary wavenumber is from DFT's curvature along a direction that the optimiser's model gave, so its size is roughly a lower limit. Stiff vibrations are the harmonic ones above 1300 cm⁻¹, of the atoms around the reacting bonds alone. A slab's gap and edges are those of the whole thin slab at its k-points, surface states and underside included, so they aren't the material's own. Where a molecule has no bound empty level, its LUMO is a state of its box. The dipole is the whole cell's, and is positive where its positive end is on top. Bader's charges are from VASP's smooth valence density, in basins that critic2 found, and in tests lay up to 0.23 e from those of our DFT code (about 6% of Si's, and 10% of H's). ", "in_order": [{"state": "the surface before the step", "is": "a minimum", "lengths_Å": {"O81–Mg33": 2.23, "O81–Mg65": 2.09, "O81–Mg66": 2.2, "O81–Mg69": 2.19, "O81–Mg70": 2.35}, "stiff_vibrations_per_cm": [2867], "bonded_neighbours_Å": {"Mg33": "O54 2.07, O50 2.08, O17 2.08, O53 2.08, O49 2.10, O81 2.23", "Mg65": "O96 2.02, O49 2.06, O81 2.09, O93 2.10, O84 2.10", "Mg66": "O94 2.02, O50 2.07, O82 2.08, O93 2.11, O81 2.20", "Mg69": "O88 2.03, O53 2.07, O85 2.08, O84 2.11, O81 2.19", "Mg70": "O86 2.01, O82 2.12, O85 2.12, O54 2.24, O81 2.35, Cl97 2.48", "O81": "H98 1.01, Mg65 2.09, Mg69 2.19, Mg66 2.20, Mg33 2.23, Mg70 2.35"}, "bader_charges_e": {"Mg33": 1.67, "Mg65": 1.67, "Mg66": 1.68, "Mg69": 1.68, "Mg70": 1.68, "O81": -1.58}, "gap_eV": {"r²SCAN+rVV10": 4.15, "HSE06-D3(BJ)": 4.89}, "band_edges_from_the_vacuum_eV": {"r²SCAN+rVV10": {"highest_filled": -6.33, "lowest_empty": -2.18}, "HSE06-D3(BJ)": {"highest_filled": -6.97, "lowest_empty": -2.09}}, "dipole_e_Å": -0.7}, {"state": "the arriving gas", "is": "a molecule of HCl", "lengths_Å": {"Cl99–H100": 1.28}, "stiff_vibrations_per_cm": [2979], "bonded_neighbours_Å": {"Cl99": "H100 1.28", "H100": "Cl99 1.28"}, "bader_charges_e": {"Cl99": -0.3, "H100": 0.3}, "homo_lumo_gap_eV": {"r²SCAN+rVV10": 7.79, "HSE06-D3(BJ)": 8.3}}, {"state": "the adsorbed complex", "is": "a minimum off the path, the lowest that was found with the gas whole, which may lie at another site", "energy_eV": -0.77, "lengths_Å": {"Cl99–H100": 1.46, "Cl99–Mg69": 2.6, "H100–Cl97": 1.67}, "stiff_vibrations_per_cm": [3493], "bonded_neighbours_Å": {"Mg69": "O88 2.02, O85 2.11, O84 2.11, O53 2.16, O81 2.26, Cl99 2.60", "Cl97": "H100 1.67, Mg70 2.56", "Cl99": "H100 1.46, Mg69 2.60", "H100": "Cl99 1.46, Cl97 1.67"}, "bader_charges_e": {"Mg69": 1.68, "Cl97": -0.69, "Cl99": -0.6, "H100": 0.41, "sum over the atoms from the gas": -0.19}, "gap_eV": {"r²SCAN+rVV10": 4.14, "HSE06-D3(BJ)": 4.94}, "dipole_e_Å": -0.72, "other_bonds_since_the_reactants": "Mg69–Cl99 and Cl97–H100 formed"}, {"state": "the path's start", "is": "a minimum", "energy_eV": -0.67, "lengths_Å": {"Mg65–Cl99": 2.75, "O81–H100": 2.85, "Cl99–H100": 1.37, "O81–Mg33": 2.2, "O81–Mg65": 2.14, "O81–Mg66": 2.2, "O81–Mg69": 2.21, "O81–Mg70": 2.28}}, {"state": "the saddle", "is": "a saddle", "energy_eV": 0.28, "lengths_Å": {"Mg65–Cl99": 2.51, "O81–H100": 1.2, "Cl99–H100": 1.58, "O81–Mg33": 2.87, "O81–Mg65": 2.34, "O81–Mg66": 2.29, "O81–Mg69": 2.29, "O81–Mg70": 2.43}, "angles_deg": {"H100–Cl99–Mg65": 56, "O81–Mg65–Cl99": 70, "Cl99–H100–O81": 172, "Mg33–O81–H100": 139, "Mg65–O81–H100": 62, "Mg66–O81–H100": 103, "Mg69–O81–H100": 103, "Mg70–O81–H100": 144}, "imaginary_wavenumber_per_cm": 280, "stiff_vibrations_per_cm": [1628, 2048], "bonded_neighbours_Å": {"Mg33": "O17 2.01, O50 2.06, O53 2.06, O54 2.07, O49 2.07", "Mg65": "O96 1.97, O84 2.11, O93 2.11, O49 2.17, O81 2.34, H100 2.08, Cl99 2.51", "Mg66": "O94 2.01, O82 2.09, O50 2.09, O93 2.09, O81 2.29", "Mg69": "O88 2.01, O85 2.09, O53 2.09, O84 2.09, O81 2.29", "Mg70": "O86 1.96, O85 2.11, O82 2.11, O54 2.21, O81 2.43, Cl97 2.45", "O81": "H98 1.08, H100 1.20, Mg69 2.29, Mg66 2.29, Mg65 2.34, Mg70 2.43", "Cl99": "H100 1.58, Mg65 2.51", "H100": "O81 1.20, Cl99 1.58, Mg65 2.08"}, "bader_charges_e": {"Mg33": 1.66, "Mg65": 1.68, "Mg66": 1.68, "Mg69": 1.68, "Mg70": 1.67, "O81": -1.46, "Cl99": -0.68, "H100": 0.51}, "gap_eV": {"r²SCAN+rVV10": 4.14, "HSE06-D3(BJ)": 4.88}, "dipole_e_Å": -1.11}, {"state": "the path's end", "is": "a minimum", "energy_eV": 0.28, "lengths_Å": {"Mg65–Cl99": 2.46, "O81–H100": 1.11, "Cl99–H100": 1.7, "O81–Mg33": 2.92, "O81–Mg65": 2.41, "O81–Mg66": 2.31, "O81–Mg69": 2.3, "O81–Mg70": 2.41}, "stiff_vibrations_per_cm": [1594, 1973], "bonded_neighbours_Å": {"Mg33": "O17 2.01, O50 2.06, O53 2.06, O54 2.07, O49 2.07", "Mg65": "O96 1.96, O84 2.11, O93 2.11, O49 2.19, O81 2.41, Cl99 2.46", "Mg66": "O94 2.01, O82 2.09, O93 2.09, O50 2.09, O81 2.31", "Mg69": "O88 2.01, O85 2.09, O84 2.09, O53 2.09, O81 2.30", "Mg70": "O86 1.96, O85 2.11, O82 2.11, O54 2.19, O81 2.41, Cl97 2.46", "O81": "H100 1.11, H98 1.11, Mg69 2.30, Mg66 2.31, Mg65 2.41, Mg70 2.41", "Cl99": "Mg65 2.46", "H100": "O81 1.11"}, "bader_charges_e": {"Mg33": 1.66, "Mg65": 1.67, "Mg66": 1.68, "Mg69": 1.68, "Mg70": 1.67, "O81": -1.47, "Cl99": -0.73, "H100": 0.57}, "gap_eV": {"r²SCAN+rVV10": 4.14, "HSE06-D3(BJ)": 4.91}, "dipole_e_Å": -1.16}, {"state": "the surface after the step", "is": "a minimum", "lengths_Å": {"Mg65–Cl99": 2.35}, "bonded_neighbours_Å": {"Mg33": "O17 2.00, O49 2.03, O50 2.07, O53 2.07, O54 2.10", "Mg65": "O96 1.98, O93 2.17, O84 2.18, Cl99 2.35, Cl97 2.57", "Mg66": "O94 1.97, O93 2.07, O50 2.08, O82 2.12, Cl97 2.53", "Mg69": "O88 1.97, O53 2.08, O84 2.08, O85 2.12, Cl97 2.52", "Mg70": "O86 1.96, O54 2.07, O85 2.11, O82 2.11, Cl97 2.45", "Cl99": "Mg65 2.35"}, "bader_charges_e": {"Mg33": 1.66, "Mg65": 1.68, "Mg66": 1.67, "Mg69": 1.67, "Mg70": 1.67, "Cl99": -0.87}, "gap_eV": {"r²SCAN+rVV10": 3.36, "HSE06-D3(BJ)": 4.06}, "band_edges_from_the_vacuum_eV": {"r²SCAN+rVV10": {"highest_filled": -5.97, "lowest_empty": -2.6}, "HSE06-D3(BJ)": {"highest_filled": -6.57, "lowest_empty": -2.5}}, "dipole_e_Å": -1.03, "other_bonds_since_the_reactants": "Mg65–Cl97, Mg66–Cl97 and Mg69–Cl97 formed, and O49–Mg65 parted"}, {"state": "the leaving gas", "is": "a molecule of H₂O", "lengths_Å": {"O81–H100": 0.96}, "stiff_vibrations_per_cm": [1631, 3774, 3877], "bonded_neighbours_Å": {"O81": "H100 0.96, H98 0.96", "H100": "O81 0.96"}, "bader_charges_e": {"O81": -1.25, "H100": 0.62}, "homo_lumo_gap_eV": {"r²SCAN+rVV10": 7.21, "HSE06-D3(BJ)": 7.96}}]}, "structures": {"about": "Positions in Å of the reacting groups and the atoms that hold them, with the vacuum along +z. The minima and saddles are r²SCAN+rVV10's. The slab is periodic in its plane, so two bonded atoms may be printed a cell apart.", "the path's start": "O17 1.46 1.48 6.00; Mg33 1.47 1.48 8.08; O49 -0.01 0.00 8.14; O50 -0.01 2.95 8.13; O53 2.94 0.00 8.13; O54 2.94 2.95 8.14; Mg65 -0.09 -0.08 10.28; Mg66 -0.09 3.03 10.18; Mg69 3.02 -0.08 10.18; Mg70 3.04 3.04 10.31; O81 1.42 1.43 10.28; O82 1.45 4.43 10.21; O84 1.48 -1.49 10.21; O85 4.42 1.46 10.20; O86 4.46 4.47 10.22; O88 4.45 -1.51 10.22; O93 -1.51 1.49 10.22; O94 -1.52 4.46 10.22; O96 -1.52 -1.51 10.22; Cl97 2.42 2.39 12.84; H98 1.60 1.61 11.24; Cl99 0.11 0.10 13.02; H100 1.08 1.06 13.08", "the saddle": "O17 1.46 1.48 6.00; Mg33 1.47 1.48 8.01; O49 0.00 0.02 8.17; O50 0.01 2.93 8.15; O53 2.92 0.02 8.15; O54 2.93 2.94 8.16; Mg65 -0.17 -0.16 10.32; Mg66 -0.09 3.03 10.24; Mg69 3.02 -0.08 10.24; Mg70 3.11 3.12 10.35; O81 1.43 1.44 10.88; O82 1.46 4.43 10.20; O84 1.47 -1.48 10.20; O85 4.42 1.47 10.20; O86 4.50 4.51 10.18; O88 4.44 -1.50 10.22; O93 -1.49 1.48 10.20; O94 -1.51 4.45 10.22; O96 -1.56 -1.55 10.18; Cl97 2.91 2.92 12.78; H98 1.95 1.96 11.67; Cl99 0.02 0.03 12.81; H100 0.87 0.88 11.78", "the path's end": "O17 1.46 1.48 6.00; Mg33 1.47 1.48 8.01; O49 0.00 0.02 8.17; O50 0.01 2.93 8.16; O53 2.92 0.02 8.16; O54 2.92 2.94 8.17; Mg65 -0.19 -0.18 10.34; Mg66 -0.09 3.03 10.24; Mg69 3.02 -0.08 10.25; Mg70 3.12 3.13 10.34; O81 1.46 1.47 10.93; O82 1.46 4.43 10.20; O84 1.47 -1.48 10.20; O85 4.42 1.47 10.20; O86 4.50 4.51 10.17; O88 4.44 -1.50 10.23; O93 -1.49 1.48 10.20; O94 -1.51 4.45 10.22; O96 -1.57 -1.56 10.17; Cl97 2.93 2.95 12.80; H98 2.00 2.01 11.73; Cl99 -0.02 0.00 12.79; H100 0.92 0.93 11.73"}, "run_times": ["search for the lowest product with the learned potential PET-MAD and D3(BJ), 2 runs (98 to 100 atoms): 193 to 279 s each on 16 vCPUs (AMD EPYC).", "r²SCAN+rVV10 relaxation in VASP, with the learned potential PET-MAD choosing the steps, 3 runs (96 to 98 atoms): 263 to 387 s each on 16 vCPUs (AMD EPYC, Intel Xeon).", "r²SCAN+rVV10 single point in VASP, after a rough start in RPBE, 15 runs (96 to 100 atoms): 175 to 538 s each on 32 vCPUs (AMD EPYC, Intel Xeon).", "r²SCAN+rVV10 relaxation of a molecule in VASP, with the learned potential PET-MAD choosing the steps, 2 runs (2 to 3 atoms): 57 to 122 s each on 8 vCPUs (AMD EPYC, Intel Xeon).", "r²SCAN+rVV10 single point of a molecule in VASP, after a rough start in RPBE, 2 runs (2 to 3 atoms): 91 to 131 s each on 8 vCPUs (AMD EPYC, Intel Xeon).", "relaxations with the learned potential PET-MAD and D3(BJ), 2 runs (97 to 98 atoms): 111 to 133 s each on 8 vCPUs (AMD EPYC).", "search for the step's paths with the learned potential PET-MAD and D3(BJ) (100 atoms): 1,358 s on 16 vCPUs (Intel Xeon).", "starts for a second search with the learned potential PET-MAD and D3(BJ) (100 atoms): 182 s on 8 vCPUs (AMD EPYC).", "searches for saddles and their ends with a learned potential, and not DFT (100 atoms): 55 s on one shared H100.", "single points on a second search's paths with the learned potential PET-MAD and D3(BJ) (100 atoms): 102 s on 4 vCPUs (AMD EPYC).", "r²SCAN+rVV10 relaxation in VASP, with the learned potential PET-MAD choosing the steps, 9 runs (97 to 100 atoms): 163 to 451 s each on 32 vCPUs (AMD EPYC, Intel Xeon).", "r²SCAN+rVV10 search for saddles and their ends in VASP, with the learned potential PET-MAD choosing the steps (100 atoms): 2,415 s on 32 vCPUs (AMD EPYC).", "first guesses at the step's saddles with the learned potential PET-MAD and D3(BJ) (100 atoms): 199 s on 16 vCPUs (AMD EPYC).", "relaxations with a learned potential, and not DFT (97 atoms): 29 s on one shared H100.", "checks of the proposed structures with the learned potential PET-MAD and D3(BJ) (100 atoms): 24 s on 8 vCPUs (AMD EPYC).", "rev-vdW-DF2 single point in VASP, after a rough start in RPBE, 6 runs (97 to 100 atoms): 158 to 223 s each on 16 vCPUs (AMD EPYC).", "RPBE single point in VASP, after a rough start in RPBE, 6 runs (97 to 100 atoms): 102 to 151 s each on 16 vCPUs (AMD EPYC, Intel Xeon).", "HSE06-D3(BJ) single point in VASP, after a rough start in RPBE, 6 runs (97 to 100 atoms): 200 to 326 s each on 32 vCPUs (AMD EPYC).", "rev-vdW-DF2 single point of a molecule in VASP, after a rough start in RPBE, 2 runs (2 to 3 atoms): 34 to 48 s each on 8 vCPUs (AMD EPYC).", "RPBE single point of a molecule in VASP, after a rough start in RPBE, 2 runs (2 to 3 atoms): 19 to 26 s each on 8 vCPUs (AMD EPYC).", "HSE06-D3(BJ) single point of a molecule in VASP, after a rough start in RPBE, 2 runs (2 to 3 atoms): 28 to 37 s each on 8 vCPUs (AMD EPYC).", "r²SCAN+rVV10 force constants by finite differences in VASP, 5 runs (97 to 100 atoms): 1,930 to 3,016 s each on 32 vCPUs (AMD EPYC, Intel Xeon).", "r²SCAN+rVV10 force constants by finite differences in VASP, 2 runs (2 to 3 atoms): 359 s each on 8 vCPUs (AMD EPYC)."]}